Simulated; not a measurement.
{"formula": "CsThS2F", "space_group": "P2_1/m", "property": "orbital make-up of the electronic states", "method": {"name": "r²SCAN+rVV10, with Löwdin's projections of the states", "program": "our DFT code", "known_error": "In our tests on 61 crystals, our DFT code and VASP agreed within 0.05 eV on a centre and 1 point on a share nine times in ten, but another choice of orbitals often changes a share by 10 to 60% of itself, and typically moves a centre by 0.1 eV, or by 0.3 for an early metal's d and 0.7 for a metal's p."}, "notes": ["Our DFT code projects the states on free atoms' orbitals, made orthogonal by Löwdin's method, and our own script averages over energy, so counts and shares are approximate.", "A shell's centre is the mean energy of the middle 80% of its filled states, over all its element's atoms, and its marks are the means around their 10% and 90% points. Its count includes its share of the bonds, so a formally empty shell has one too.", "What a shell has below the lowest energy that is counted, as in the 2s bands of N, O and F, is left out, so its count can be short.", "Energies are from the valence-band top, and states are counted down to −12 eV, or −17 for Cs 5p. A shell may have gaps between its marks, so its centre is a mean and needn't be a level. Weight in a distant band can pull a mark far out, and the centre too.", "The shares of the highest filled and the lowest empty state are means over any states that are degenerate with them. Those within 0.3 eV can differ, since a flatter band nearby can outweigh that state.", "In reality the 5f states of Th are much changed by spin–orbit coupling and by correlation, which are left out, so their figures are only a rough guide.", "The rest of the states lies in shells that aren't named, such as most elements' outer s, or in no orbital, as between the atoms. Most metals' empty p shells aren't projected on, so their neighbours' counts and shares take in part of that weight.", "The empty d shell of Cs isn't projected on, so the other atoms' shares take in part of that weight.", "The d shell of Th is wide enough to take in part of the neighbours' states, so its weight in the filled states can be too high.", "The f shell of Th is empty in the free atom, so its count is mixed in from other states, and its weight in the filled states depends much on the projection.", "r²SCAN puts the empty f levels of Th too low, so their share of the lowest empty states can be too high.", "These states are calculated without spin–orbit coupling, which would split Cs 5p, Th 5f and Th 6d.", "The remaining notes are on the crystal's structure and ground state.", "The gap in r²SCAN+rVV10 is typically 20 to 30% too narrow, by our tests."], "structure": {"cell": {"a": 8.255, "b": 4.214, "c": 9.334, "beta": 107.63}, "sites": [["Cs", "2e", 0.2134, 0.25, 0.3045], ["Th", "2e", 0.3184, 0.25, 0.8218], ["S", "2e", 0.6739, 0.25, 0.9691], ["S", "2e", 0.6729, 0.25, 0.3649], ["F", "2e", 0.0432, 0.25, 0.7702]], "relaxed_in": "r²SCAN+rVV10", "starting_structure": "a calculated one from the Alexandria database"}, "values": {"filled_shells": {"Cs 5p": {"electrons_per_atom": 6.0, "centre_eV": -6.82, "lower_mark_eV": -7.1, "upper_mark_eV": -6.1}, "Th 6d": {"electrons_per_atom": 2.0, "centre_eV": -2.87, "lower_mark_eV": -10.4, "upper_mark_eV": -0.6}, "Th 5f": {"electrons_per_atom": 0.6, "centre_eV": -1.18, "lower_mark_eV": -5.3, "upper_mark_eV": -0.1}, "S 3p": {"electrons_per_atom": 4.7, "centre_eV": -0.86, "lower_mark_eV": -2.0, "upper_mark_eV": -0.2}, "F 2p": {"electrons_per_atom": 5.5, "centre_eV": -4.08, "lower_mark_eV": -4.6, "upper_mark_eV": -3.8}}, "shares_within_0.3_eV_of_the_valence_band_top_percent": {"S 3p": 86, "Th 5f": 7, "Th 6d": 2, "F 2p": 1, "the rest": 4}, "shares_within_0.3_eV_of_the_conduction_band_bottom_percent": {"Th 6d": 54, "Th 5f": 21, "S 3p": 11, "the rest": 15}, "shares_of_the_highest_filled_state_percent": {"S 3p": 87, "Th 5f": 8, "Th 6d": 2, "F 2p": 1, "the rest": 3}, "shares_of_the_lowest_empty_state_percent": {"Th 6d": 60, "S 3p": 10, "Th 5f": 10, "the rest": 20}}, "ground_state": {"method": "r²SCAN+rVV10", "program": "our DFT code", "energy_above_hull_meV_per_atom": 37, "magnetic_order": "none"}, "notes_on_the_results": {"notes": ["The highest energy at which Cs 5p holds most of the states is −6.55 eV, and the next band begins 2.15 eV above that."]}, "run_times": {"this_property": ["Our DFT code, r²SCAN+rVV10 single point with density of states (10 atoms, 72 k-points, 637-point k-mesh for the density of states): 33 s on 16 vCPUs (Intel Xeon)."]}}